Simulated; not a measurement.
{"formula": "NaEuMnH6", "space_group": "F-43m", "property": "magnetocrystalline anisotropy and orbital moments", "method": {"name": "r²SCAN with spin–orbit coupling, by second variation with a local stand-in for r²SCAN's exchange–correlation kernel in the spins' response", "program": "dft", "known_error": "On insulators with first-row d³ or high-spin d⁵ ions in our tests, it missed the measured anisotropy by up to 0.35 meV per magnetic atom."}, "notes": ["These values belong to the calculated collinear order, which may well not be the real one, and another order would have others.", "The finest k-mesh has 768 points, with 110 empty bands and a smearing of 0.05 eV.", "The remaining notes are on the crystal's structure and ground state.", "r²SCAN can make the volume of a compound of divalent Eu 5% too small.", "r²SCAN puts europium's filled 4f states too high, so the real gap may be much wider than r²SCAN's.", "r²SCAN can choose the wrong magnetic order, or give one to a crystal that really has none."], "caution": "Some of these results are doubtful; see the notes after them.", "values": {"anisotropy_constant_MJ_per_m3": null}, "structure": {"cell": {"a": 7.212}, "sites": [["Na", "4a", 0, 0, 0], ["Eu", "4b", 0.5, 0.5, 0.5], ["Mn", "4c", 0.25, 0.25, 0.25], ["H", "24g", 0.0224, 0.25, 0.25]], "relaxed_in": "r²SCAN", "starting_structure": "a calculated one, made by putting other elements into a structure from the Materials Project or the Crystallography Open Database and relaxing it with the learned potential PET-OMat"}, "ground_state": {"method": "r²SCAN", "program": "dft", "energy_above_hull_meV_per_atom": 0, "magnetic_order": "ferrimagnetic"}, "notes_on_the_results": {"notes": ["None of the figures below is given as a value, since in r²SCAN Eu's f shell has an orbital moment of 0.34 μB against its spin, so it isn't just half filled, and semilocal functionals misjudge f levels that lie so near the Fermi level.", "Spin–orbit coupling is added to the collinear state by second variation. In r²SCAN the spin moments within atomic spheres are Eu 6.61, Mn −1.40 μB. The net spin moment gives μ₀M = 0.62 T. The magnetic atoms are taken to be those of Eu and Mn. Without spin–orbit coupling, and on a rough k-mesh, the gap is about 0.1 eV.", "The easiest direction comes out as [1 −1 0]. Spins along [110] cost 0.89 meV per magnetic atom more, and along c, the hardest, 1.24. The barrier between the first two is K = 3.05 MJ/m³, to within about 0.12 from the k-points and their smearing. The order has less symmetry than the crystal, and these directions are for one of its domains.", "Orbital moments within atomic spheres, in second variation, with the spins along [1 −1 0] and then along [110], and positive where parallel to the atom's spin: Eu −0.341 and −0.296; Mn −0.013 and 0.029 μB.", "Nor is the anisotropy settled, since in the self-consistent runs with spin–orbit coupling it has next to no gap.", "In the calculated order, spins are opposed in all of the Eu–Mn pairs at 3.12 Å. The real crystal's pattern can be another.", "The remaining notes are on the crystal's structure and ground state.", "A distortion to a lower symmetry strains the crystal by up to 1.0% and shifts atoms by up to 0.03 Å, which is averaged out in the structure that is given."]}, "run_times": {"this_property": ["r²SCAN single point with force-theorem magnetic anisotropy, 2 runs (18 atoms, 96 k-points, spin-polarised): 33 s and 81 s (768-point k-mesh for the non-self-consistent bands) on 16 vCPUs (AMD EPYC).", "pymatgen, Ewald sums of magnetic dipoles: 1 s on 4 vCPUs (Intel Xeon).", "r²SCAN+SOC single point (18 atoms, 768 k-points): 10 min on 16 vCPUs (Intel Xeon).", "Together these used 3.3 vCPU-hours."]}}